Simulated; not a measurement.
{"formula": "TlTaO3", "space_group": "P-31c", "property": "refractive index and optical absorption", "method": {"name": "r²SCAN+rVV10 by independent particles, moved to HSE06's gap, without excitons, local fields, phonons or spin–orbit coupling", "program": "dft", "known_error": "In our tests on 54 crystals with direct gaps over 1.2 eV, it missed the refractive index measured below the gap by 3% on average, while Abbe numbers were about a quarter too high, and absorption near the edge was often only half the measured."}, "notes": ["Local fields would lower the index and the absorption most for light polarised perpendicular to its layers. In our tests on four layered semiconductors, that index less the one within the layers was 0.2 to 0.6 too high, so a large birefringence may be half the real one, and a small one many times too small or of the wrong sign. If p, d or f levels of Tl form a band edge, spin–orbit coupling mixes them, which can brighten a weak or forbidden transition, though not one that parity forbids, and can shrink the spread between polarisations.", "The onsets share the error of HSE06's gap. In our tests on 25 oxides of early transition metals to which it gave 2 to 4 eV, HSE06 missed the measured gap, mostly an edge of absorption, by 0.4 eV on average, and was usually too wide.", "Coordinates of k are in the reciprocal axes of the conventional cell.", "The remaining notes are on the crystal's structure and ground state.", "The gap in r²SCAN+rVV10 is typically 20 to 30% too narrow, by our tests.", "With spin–orbit coupling a gap in r²SCAN+rVV10 is usually too narrow, so it needn't be nearer the real one than the gap without."], "caution": "Some of these results are doubtful; see the notes after them.", "structure": {"cell": {"a": 5.353, "c": 13.563}, "sites": [["Tl", "4f", "1/3", "2/3", 0.5596], ["Ta", "2a", 0, 0, 0.25], ["Ta", "2c", "1/3", "2/3", 0.25], ["O", "12i", 0.0596, 0.3334, 0.168]], "relaxed_in": "r²SCAN+rVV10", "starting_structure": "a calculated one from the Open Quantum Materials Database"}, "values": {"refractive_index_at_long_wavelengths": 2.19, "electronic_permittivity": 4.79, "refractive_index_at_589_nm": 2.28, "refractive_index_at_589_nm_by_polarisation": {"across c": 2.29, "along c": 2.24}, "birefringence_at_long_wavelengths": 0.051, "birefringence_at_589_nm": 0.056, "abbe_number": 19, "onset_of_direct_absorption_at_1_per_μm_eV": 4.08, "onset_above_band_gap_eV": 1.2, "onset_of_direct_absorption_at_10_per_μm_eV": 4.34, "direct_absorption_at_589_nm_per_μm": 0, "efficiency_of_an_ideal_solar_cell_0.5_μm_thick_by_direct_absorption_percent": 0.0}, "ground_state": {"method": "r²SCAN+rVV10", "program": "dft", "energy_above_hull_meV_per_atom": 39, "magnetic_order": "none"}, "notes_on_the_results": {"notes": ["Every transition is moved up by 0.58 eV, which makes the least direct gap 4.06 eV, as in HSE06. The band gap in HSE06 is 2.88 eV, and without phonons nothing is absorbed between the two.", "The transition across r²SCAN+rVV10's least direct gap, at a point near k = (0.03, 0.01, 0), is weak: its Kane energy 2|p|²/m is 0.61 eV, as a mean over polarisations (0.92 across c and 0.00 along c). The first transition at that point whose mean Kane energy is 1 eV or more lies 0.04 eV higher.", "Some polarisation reaches 1 per μm at 4.07 eV, and at 4.42 eV all of them do, a spread of 0.34 eV. By axis, it is first reached at 4.07 eV across c and 4.42 eV along c.", "Up to 11 eV, the mean ε₂, smoothed by 0.1 eV, has peaks of 6.0 at 5.1 eV and 8.4 at 6.6 eV.", "Sunlight (AM1.5G) offers 2.5 mA/cm² above the band gap of 2.88 eV, of which a film 500 nm thick on a mirror, with no reflection at its front, absorbs 0.0 by direct transitions. With only the radiative loss of a perfect absorber with that gap, a film's efficiency would be 0.0%. With so indirect a gap a real film also absorbs with a phonon's help, as silicon does, and could be far more efficient.", "Spin–orbit coupling, which is left out, narrows the least direct gap by 0.49 eV, and may move the onsets by as much. A solar cell's efficiency could be far from this one.", "The remaining notes are on the crystal's structure and ground state.", "The crystal lies 39 meV per atom above another structure of this formula, one from the Materials Project in space group C2/c."]}, "run_times": {"this_property": ["HSE06 single point with band energies (20 atoms, 48 k-points, bands at 4 k-points): 41 s on 16 vCPUs (Intel Xeon).", "r²SCAN+rVV10 single point with independent-particle optics (20 atoms, 54 k-points, 176 bands, k·p interpolation between the k-points): 73 s on 4 vCPUs (Intel Xeon).", "r²SCAN+rVV10 single point with independent-particle optics (20 atoms, 54 k-points, 1 k-point for the optics, 54 empty bands): 55 s on 4 vCPUs (Intel Xeon).", "Together these used 19 vCPU-minutes."]}}